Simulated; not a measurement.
{"formula": "Bi2Ge3O9", "space_group": "P6_3/m", "property": "dielectric response", "method": {"name": "r²SCAN perturbation theory, at 0 K", "program": "dft", "known_error": "In our tests of r²SCAN on salts of Pb or Bi, without spin–orbit coupling, the static permittivity was typically 17% from the measured one and up to 68% (12 crystals), and no electronic permittivity under 10 was compared with a measurement."}, "notes": ["The indices and the reflectance, at normal incidence, hold well below the gap and above the vibrations, and the polarisability is by Clausius and Mossotti's relation. A single permittivity is a mean over directions, and the single index and the reflectance follow from the mean electronic permittivity. The principal indices are listed lowest first, and the birefringence is their spread.", "Tensors have x along a and y in the plane of a and b, and a Born tensor is that of the atom at its site's listed position, with a row for each direction of the field. An element's sites are numbered in the structure's order.", "The listed frequencies are harmonic, at Γ and transverse, with each degenerate set given once. Stability away from Γ wasn't calculated.", "The remaining notes are on the crystal's structure and ground state.", "With spin–orbit coupling a gap in r²SCAN is usually too narrow, so it needn't be nearer the real one than the gap without."], "structure": {"cell": {"a": 7.002, "c": 9.903}, "sites": [["Bi", "4f", "1/3", "2/3", 0.0265], ["Ge", "6h", 0.2915, 0.0746, 0.25], ["O", "6h", 0.0663, 0.7999, 0.25], ["O", "12i", 0.0787, 0.6507, 0.603]], "relaxed_in": "r²SCAN", "starting_structure": "a measured one from the Crystallography Open Database"}, "values": {"static_permittivity": 10.8, "electronic_permittivity": 3.73, "ionic_permittivity": 7.02, "refractive_index": 1.93, "principal_refractive_indices": [1.904, 1.946, 1.946], "birefringence": 0.042, "reflectance_below_the_gap": 0.101, "electronic_polarisability_Å3_per_formula_unit": 23.9, "static_permittivity_tensor": [[11.9, 0, 0], [0, 11.9, 0], [0, 0, 8.48]], "electronic_permittivity_tensor": [[3.79, 0, 0], [0, 3.79, 0], [0, 0, 3.63]], "born_charges_e": [{"site": "Bi", "mean": 4.16, "tensor": [[4.44, 0.14, 0], [-0.14, 4.44, 0], [0, 0, 3.61]]}, {"site": "Ge", "mean": 3.54, "tensor": [[4.02, -0.13, 0], [0.27, 2.99, 0], [0, 0, 3.62]]}, {"site": "O1", "mean": -2.0, "tensor": [[-2.47, -0.88, 0], [-0.94, -2.28, 0], [0, 0, -1.26]]}, {"site": "O2", "mean": -2.16, "tensor": [[-2.46, -0.08, 1.08], [-0.16, -1.63, -0.52], [0.58, -0.64, -2.39]]}], "infrared_active_frequencies_cm-1": [113, 120, 195, 202, 264, 307, 347, 434, 529, 754, 783, 887], "permittivity_that_each_adds": [0.3, 2.39, 0.75, 0.33, 1.13, 0.16, 0.74, 0.08, 0.32, 0.44, 0.33, 0.05], "other_optical_frequencies_cm-1": [56, 68, 70, 74, 96, 96, 103, 124, 131, 138, 151, 157, 158, 165, 200, 203, 216, 227, 254, 278, 278, 318, 361, 362, 364, 377, 389, 390, 406, 440, 503, 503, 534, 758, 772, 784, 813, 814, 853, 867, 867, 888], "highest_polar_longitudinal_frequency_cm-1": 909}, "measured": ["Measured: static permittivity 9.7 (polycrystal, microwave dielectric measurement)."], "ground_state": {"method": "r²SCAN", "program": "dft", "energy_above_hull_meV_per_atom": 21, "magnetic_order": "none"}, "notes_on_the_results": {"notes": ["Of the 7.02 that the ions add to the mean permittivity, 2.39 comes from the vibration at 120 cm⁻¹ (kinetic energy 40% Bi, 38% Ge and 22% O), 1.13 from that at 264 cm⁻¹ (78% O and 20% Ge) and 0.75 from that at 195 cm⁻¹ (60% O and 30% Bi). The lowest vibration that adds 0.1 or more is at 113 cm⁻¹ (80% O and 10% Bi), and adds 0.30. The polar vibrations' mean frequency, weighted by what each adds and taken over inverse squares, is 170 cm⁻¹.", "The lowest optical vibration's kinetic energy is 88% Bi, and the highest one's 97% O.", "The structure's symmetry forbids piezoelectricity.", "The remaining notes are on the crystal's structure and ground state.", "Without spin–orbit coupling, a wide gap in r²SCAN of an oxide of Bi is typically within about 10% of the measured edge of absorption."]}, "run_times": {"this_property": ["r²SCAN DFPT Γ-point phonons, permittivity and Born charges with their ground state (28 atoms, 48 k-points): 8.4 min on 16 vCPUs (AMD EPYC)."]}}